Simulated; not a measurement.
{"formula": "RbPaS3", "space_group": "Pm-3m", "property": "point defect", "of": {"defect": "Rb vacancy"}, "method": {"name": "HSE06 supercell at one k-point, with the atoms held where r²SCAN+rVV10 left them after a search in PBEsol, and corrected for its size", "program": "VASP 6.6.1, with our DFT code for the band gap and the permittivities, and pydefect 0.10.1 for the correction"}, "notes": ["Charges from +1 to −1 were calculated, in a supercell of 50 atoms whose images lie 11.7 Å apart. There, at one mean-value k-point, away from Γ, VASP relaxed eight defect structures with PBEsol, and then, with r²SCAN+rVV10, the best at each charge that the defect held. A relaxation stops, often at its first step in the second functional, once it is predicted to gain under 4 meV more in the first or 8 meV in the second, and that gain is counted. One that runs out of steps may have up to 50 meV left. The size correction (after Kumagai and Oba) uses a static permittivity of 26.", "Only the nearest neighbours are listed, so longer bonds may be left out.", "The remaining notes are on the crystal's structure and ground state.", "Few compounds of Pa have been made, so a missing competing phase is likelier than usual.", "The gap in r²SCAN+rVV10 is typically 20 to 30% too narrow, by our tests.", "With spin–orbit coupling a gap in r²SCAN+rVV10 is usually too narrow, so it needn't be nearer the real one than the gap without."], "caution": "Some of these results are doubtful; see the notes after them.", "values": {"host_band_gap_eV": 2.12, "stable_charges": [1, -1], "further_charges_may_be_stable": true, "transition_levels": [{"charges": "+1/-1", "above_valence_band_eV": 0.11, "below_conduction_band_eV": 2.02}]}, "structure": {"cell": {"a": 5.238}, "sites": [["Rb", "1a", 0, 0, 0], ["Pa", "1b", 0.5, 0.5, 0.5], ["S", "3c", 0, 0.5, 0.5]], "relaxed_in": "r²SCAN+rVV10", "starting_structure": "a calculated one from the Open Quantum Materials Database"}, "ground_state": {"method": "r²SCAN+rVV10", "program": "our DFT code", "energy_above_hull_meV_per_atom": 0, "magnetic_order": "none"}, "notes_on_the_results": {"notes": ["VASP then ran HSE06 on two of the defect's structures and on the perfect cell, with the atoms held. Those are the states that were stable in r²SCAN or might become so, and the hybrid hasn't tested any other charge. The valence-band top is the perfect cell's highest level, moved by r²SCAN's step from its k-point to the true top, and the gap of 2.1 eV is HSE06's by our DFT code. These values leave out spin–orbit coupling, which narrows the ground state's gap by 0.28 eV.", "As the Fermi level rises through the gap, the defect's charge goes from +1 to −1. (+1/−1) lies 0.11 eV above the valence-band top and 2.02 eV below the conduction-band bottom. It takes more than one electron at once, but there the charge 0 lies 0.09 eV higher by a hydrogen-like estimate, so near that a negative U isn't shown.", "Counting from the valence-band top, the study from r²SCAN+rVV10's energies, in the same gap, has (+1/−1) at 0.03 eV.", "At a charge of −1, its 12 nearest S (at first 3.70 Å away) move about 0.05 Å outwards. At a charge of +1, one S atom nearby moves 1.0 Å towards the site, and then has 1 S at 2.10 Å, while one other S atom moves 0.8 Å towards the site.", "Much of the conduction-band bottom lies on Pa, whose 5f levels r²SCAN+rVV10 misplaces, so the defect's levels are less sure than usual.", "The level (+1/−1) lies so near the valence-band top that the charge +1 may not be stable."], "on_the_method": {"known_error": "This sort of defect wasn't checked systematically, but donors' levels deeper than 0.1 eV were 0.3 eV from measured ones on average, and anion vacancies' 0.5 eV."}}, "run_times": {"this_property": ["Our DFT code, r²SCAN single point, 2 runs (5 atoms): 4 s (54 k-points) and 6 s (256 k-points) on 4 vCPUs (AMD EPYC).", "Our DFT code, r²SCAN single point with band energies, 3 runs (5 atoms): from 4 s (54 k-points, bands at 9 k-points) to 6 s (128 k-points, bands at 4 k-points) on 4 vCPUs, summing to 16 s.", "Our DFT code, HSE06 single point (5 atoms, 54 k-points): 8 s on 16 vCPUs (Intel Xeon).", "Our DFT code, r²SCAN DFPT Γ-point phonons, permittivity and Born charges with their ground state (5 atoms, 5×5×5 k-mesh, 6×6×6 k-mesh for the field's response in a reduced basis, 10×10×10 k-mesh for the sum of the electric susceptibility): 2.3 min on 4 vCPUs (Intel Xeon).", "pydefect, finite-size charge corrections, 12 runs: 2 to 3 s each on 4 vCPUs (AMD EPYC), summing to 25 s.", "Its runs, timed or not, include those on the perfect crystal, and the semilocal search for the defect's structures."]}}